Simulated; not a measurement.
{"formula": "LaFeC", "space_group": "Fmmm", "property": "electric field gradients and quadrupole couplings", "method": {"name": "r²SCAN+rVV10", "program": "dft", "known_error": "In our tests on 74 crystals, none a known magnet or with a U, 83 quadrupole couplings lay typically 10% from the measured ones, but small ones can be far off, and in four salts with nearly degenerate d orbitals Fe's Mössbauer splittings were mostly 1.6 to 3 times too large."}, "notes": ["The gradients are for atoms at rest. Vzz is the tensor's principal value of largest size. A coupling is the size of eQVzz/h, for the isotope's tabulated quadrupole moment Q (Stone, IAEA, INDC(NDS)-0833, 2021).", "The gradients are those of the magnetic state, whose order, uneven filling of the orbitals or slight distortion can give a site a gradient or an asymmetry that the structure's symmetry forbids. Where it makes a site's atoms differ, the largest is given. An NQR line leaves out the hyperfine field of that order, which would split it.", "The remaining notes are on the crystal's structure and ground state.", "r²SCAN puts the magnetic metals Cr, Fe and Co too low in energy beside many of their compounds, so one that has been made can seem unstable, most of all where that element is among its competing phases.", "r²SCAN+rVV10 can give a metal moments that are too large, or that the real one lacks, and can choose the wrong order."], "caution": "Some of these results are doubtful; see the notes after them.", "values": {"sites": {"La": {"Vzz_1e21_V_per_m2": -10.4, "asymmetry": 0.38, "Vzz_axis": "along c", "isotope": "139La", "quadrupole_coupling_size_MHz": 51.6, "highest_NQR_line_MHz": 10.9}, "Fe": {"Vzz_1e21_V_per_m2": -1.32, "asymmetry": 0.48}, "C": {"Vzz_1e21_V_per_m2": -0.23, "asymmetry": 0.07}}}, "structure": {"cell": {"a": 4.74, "b": 4.857, "c": 17.499}, "sites": [["La", "8i", 0, 0, 0.1072], ["Fe", "8f", 0.25, 0.25, 0.25], ["C", "8i", 0, 0, 0.3096]], "relaxed_in": "r²SCAN+rVV10", "starting_structure": "a guess, made by putting other elements into another crystal's structure, and relaxing or resizing it with learned potentials"}, "ground_state": {"method": "r²SCAN+rVV10", "program": "dft", "energy_above_hull_meV_per_atom": 104, "magnetic_order": "antiferromagnetic"}, "notes_on_the_results": {"notes": ["At Fe and C, a coarser mesh of k-points may change the gradient by up to a quarter, or by 0.04 × 10²¹ V/m² where it is small.", "The remaining notes are on the crystal's structure and ground state.", "The crystal's relaxation moved far from the starting structure.", "The crystal's relaxation began in space group C2/m with 6 atoms in the primitive cell, and ended within 0.03 Å of the higher symmetry of space group Fmmm.", "The crystal's strongest bonds, judged by their lengths, formed layers before its relaxation, and now form a three-dimensional network.", "Another structure of this formula, one from Alexandria in space group C2/m, lies 15 meV per atom below the crystal."]}, "run_times": {"this_property": ["r²SCAN+rVV10 single point with electric field gradients, 2 runs (12 atoms, spin-polarised): 38 s (450 k-points) and 76 s (1,050 k-points) on 16 vCPUs (AMD EPYC)."]}}